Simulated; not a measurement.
{"formula": "MoPd2Zn", "space_group": "P4/mmm", "property": "magnetic moments under pressure", "method": {"name": "r²SCAN, from cells of slightly less and more volume with the shape and atoms relaxed, at 0 K", "program": "dft", "known_error": "In our tests of r²SCAN on three strongly magnetic metals, the net moment's fall with pressure was within 12% of the measured one in two of them, but three times too small in YFe₂, and in 29 crystals whose d ln m/d ln V was 1 or more, another meta-GGA found no magnetic order in half, and typically differed by a factor of two in the rest."}, "caution": "The crystal's structure or ground state is in some doubt; see the notes after the results.", "structure": {"cell": {"a": 2.772, "c": 7.522}, "sites": [["Mo", "1a", 0, 0, 0], ["Pd", "2h", 0.5, 0.5, 0.2644], ["Zn", "1b", 0, 0, 0.5]], "relaxed_in": "r²SCAN", "starting_structure": "a calculated one from the Alexandria database"}, "values": {"log_moment_slope_with_log_volume": 4.47, "hydrostatic_bulk_modulus_GPa": 196}, "ground_state": {"method": "r²SCAN", "program": "dft", "energy_above_hull_meV_per_atom": 96, "magnetic_order": "antiferromagnetic"}, "notes_on_the_results": {"notes": ["With 2% less and more volume (steps of 0.02 in ln V), and the shape and atoms relaxed, in the same magnetic order, the pressure changes by +4.12 and −3.70 GPa, which is a bulk modulus of 196 GPa. Each 1% of volume changes a by 0.33% and c by 0.35%.", "The integral of the spin density's size, which is 0.19 μB per atom, changes by −8.97% when squeezed and by +8.89% when stretched, so d ln m/d ln V is 4.47.", "The remaining notes are on the crystal's structure and ground state.", "Only some starts reach its moments, and DFT often gives such a metal moments that the real one lacks, so this one's may not be real."]}, "run_times": {"this_property": ["r²SCAN relaxation in a fixed cell, 5 runs (8 atoms, 800 k-points, spin-polarised): from 17 s (1 step) to 36 s (3 steps) on 16 vCPUs (Intel Xeon), summing to 2.1 min."]}}